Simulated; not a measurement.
{"formula": "Sr6Bi2PN", "space_group": "P2_1/c", "property": "surface energy and band edges", "of": {"face": "(1 1 -1)", "terminations": ["Sr2Bi2, with Sr2Bi2 at 0.31 Å and 2 Sr at 2.44 Å beneath it as cut", "3 Sr, with Sr at 0.16 Å beneath it as cut"]}, "method": {"name": "r²SCAN+rVV10 on a slab", "program": "dft"}, "notes": ["The slab's two sides differ, so its energy and stress are their means, and any pair of numbers is in the order of the terminations.", "The slab is bare and stoichiometric. A learned potential (PET-OMat) chose its cut.", "The values leave out spin–orbit coupling.", "The remaining notes are on the crystal's structure and ground state.", "Without spin–orbit coupling, the gap in r²SCAN+rVV10 of a compound of Pb, Bi or Po can be far wider than the real one, as it is in PbTe and Bi₂Te₃.", "With spin–orbit coupling a gap in r²SCAN+rVV10 is usually too narrow, so it needn't be nearer the real one than the gap without."], "caution": "Some of these results are doubtful; see the notes after them.", "values": {"mean_surface_energy_J_per_m2": null, "ionisation_energy_eV": null, "electron_affinity_eV": null}, "structure": {"cell": {"a": 7.683, "b": 7.71, "c": 13.352, "beta": 125.06}, "sites": [["Sr", "4e", 0.2099, 0.0097, 0.2639], ["Sr", "4e", 0.2535, 0.6971, 0.0289], ["Sr", "4e", 0.3319, 0.2235, 0.0277], ["Bi", "4e", 0.2552, 0.0298, 0.7502], ["P", "2a", 0, 0, 0], ["N", "2d", 0.5, 0, 0.5]], "relaxed_in": "r²SCAN+rVV10", "starting_structure": "a calculated one from the Alexandria database", "slab": {"atoms": 60, "thickness_A": 16.3, "surface_cell": {"a": 10.88, "b": 10.93, "gamma": 90.1}}}, "ground_state": {"method": "r²SCAN+rVV10", "program": "dft", "energy_above_hull_meV_per_atom": 36, "magnetic_order": "none"}, "notes_on_the_results": {"notes": ["As cut, the slab has an electric field inside, from a polar cut or from charge that passes between its sides, and it wasn't relaxed. Another termination of this face needn't have one. Such a field tilts a slab's levels, and makes its energy depend on its thickness. So its figures are unreliable, and none is given as a value.", "The cut breaks 8.4 Sr–Bi (3.43 to 3.85 Å), 1.7 Sr–N (2.62 to 2.63 Å) and 1.7 Sr–P (2.92 Å) bonds per nm², besides 3.4 Sr–Bi (4.19 to 4.23 Å) contacts, for the two new faces together."], "on_the_method": {"known_error": "None applies, since it gives no value."}}, "run_times": {"this_property": ["The learned potential PET-OMat, first guess at the structure, which DFT may not use (20 atoms): 9 s on 4 vCPUs (AMD EPYC).", "The learned potential PET-OMat, screening and relaxations of candidate slabs, 4 runs (at most 128 atoms): from 53 s (1 face) to 7.8 min (12 faces) on 16 vCPUs, summing to 11 min.", "r²SCAN+rVV10 relaxation in a fixed cell, 3 runs (9 k-points, cell with vacuum): from 42 s (60 atoms, 5 steps) to 1.9 min (40 atoms, 7 steps) on 16 vCPUs, summing to 3.7 min.", "r²SCAN+rVV10 single point, 16 runs: from 12 s (40 atoms, 6 k-points, cell with vacuum) to 4.5 min (60 atoms, 25 k-points, cell with vacuum) on 16 vCPUs, summing to 22 min.", "r²SCAN+rVV10 single point with band energies, 3 runs: from 13 s (20 atoms, 36 k-points, bands at 1 k-point) to 71 s (60 atoms, 12 k-points, bands at 14 k-points, cell with vacuum) on 16 vCPUs, summing to 99 s.", "HSE06 single point (20 atoms, 24 k-points): 33 s on 32 vCPUs (Intel Xeon).", "HSE06 single point (40 atoms, 6 k-points, cell with vacuum): 2.9 min on 16 vCPUs (Intel Xeon).", "Together these used 11 vCPU-hours.", "These runs were for 5 cuts of its faces together."]}}